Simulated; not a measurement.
{"formula": "KNa2TlI4", "space_group": "P2/m", "property": "refractive index and optical absorption", "method": {"name": "r²SCAN+rVV10 by independent particles, moved to HSE06's gap, without excitons, local fields, phonons or spin–orbit coupling", "program": "dft", "known_error": "In our tests on 54 crystals with direct gaps over 1.2 eV, it missed the refractive index measured below the gap by 3% on average, while Abbe numbers were about a quarter too high, and absorption near the edge was often only half the measured."}, "notes": ["If p, d or f levels of Tl and I form a band edge, spin–orbit coupling mixes them, which can shrink the spread between polarisations.", "The onsets share the error of HSE06's gap. In our tests on ten halides of Tl or Pb, HSE06 without spin–orbit coupling missed the measured gap by 0.3 eV on average, either way.", "In our tests on five halides of Tl or Pb, HSE06's gap with the coupling was 0.4 to 1.0 eV narrower than the measured one.", "Coordinates of k are in the reciprocal axes of the conventional cell.", "The remaining notes are on the crystal's structure and ground state.", "Without spin–orbit coupling, the gap in r²SCAN+rVV10 of a halide of Tl or Pb is typically about 10% too narrow.", "With spin–orbit coupling a gap in r²SCAN+rVV10 is usually too narrow, so it needn't be nearer the real one than the gap without."], "caution": "Some of these results are doubtful; see the notes after them.", "structure": {"cell": {"a": 8.118, "b": 4.686, "c": 8.334, "beta": 108.95}, "sites": [["K", "1a", 0, 0, 0], ["Na", "1f", 0, 0.5, 0.5], ["Na", "1g", 0.5, 0, 0.5], ["Tl", "1e", 0.5, 0.5, 0], ["I", "2m", 0.2408, 0, 0.7239], ["I", "2n", 0.258, 0.5, 0.2753]], "relaxed_in": "r²SCAN+rVV10", "starting_structure": "a calculated one from the Alexandria database"}, "values": {"refractive_index_at_long_wavelengths": 1.97, "electronic_permittivity": 3.86, "refractive_index_at_589_nm": 2.04, "refractive_index_at_589_nm_by_polarisation": {"along b": 2.03, "along a": 2.03, "perpendicular to the ab plane": 2.07}, "birefringence_at_long_wavelengths": 0.036, "birefringence_at_589_nm": 0.045, "abbe_number": 17, "onset_of_direct_absorption_at_1_per_μm_eV": 4.08, "onset_above_band_gap_eV": 0.17, "onset_of_direct_absorption_at_10_per_μm_eV": 4.5, "direct_absorption_at_589_nm_per_μm": 0, "efficiency_of_an_ideal_solar_cell_0.5_μm_thick_by_direct_absorption_percent": 0.0}, "ground_state": {"method": "r²SCAN+rVV10", "program": "dft", "energy_above_hull_meV_per_atom": 14, "magnetic_order": "none"}, "notes_on_the_results": {"notes": ["Every transition is moved up by 0.32 eV, which makes the least direct gap 4.05 eV, as in HSE06. The band gap in HSE06 is 3.91 eV, and without phonons nothing is absorbed between the two.", "The transition across r²SCAN+rVV10's least direct gap, at the zone-boundary point k = (0.5, 0, 0), is allowed: its Kane energy 2|p|²/m is 1.14 eV, as a mean over polarisations.", "Some polarisation reaches 1 per μm at 4.05 eV, and at 4.34 eV all of them do, a spread of 0.29 eV. The first polarisation lies at 54° from c and the last along b, 90° apart.", "Up to 11 eV, the mean ε₂, smoothed by 0.1 eV, has peaks of 6.6 at 5.3 eV and 5.7 at 7.1 eV.", "Spin–orbit coupling, which is left out, narrows the least direct gap by 0.36 eV, and may move the onsets by as much."]}, "run_times": {"this_property": ["HSE06 single point with band energies (8 atoms, 16 k-points, bands at 4 k-points): 29 s on 16 vCPUs (Intel Xeon).", "r²SCAN+rVV10 single point with independent-particle optics (8 atoms, 54 k-points, 105 bands, k·p interpolation between the k-points): 97 s on 4 vCPUs (Intel Xeon).", "r²SCAN+rVV10 single point with independent-particle optics (8 atoms, 54 k-points, 1 k-point for the optics, 24 empty bands): 44 s on 4 vCPUs (Intel Xeon).", "Together these used 17 vCPU-minutes."]}}